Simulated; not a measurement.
{"formula": "Ca2Ag7Zn", "space_group": "P-4m2", "property": "orbital make-up of the electronic states", "method": {"name": "r²SCAN, with Löwdin's projections of the states", "program": "our DFT code", "known_error": "In our tests on 61 crystals, our DFT code and VASP agreed within 0.05 eV on a centre and 1 point on a share nine times in ten, but another choice of orbitals often changes a share by 10 to 60% of itself, and typically moves a centre by 0.1 eV, or by 0.3 for an early metal's d and 0.7 for a metal's p."}, "notes": ["Our DFT code projects the states on free atoms' orbitals, made orthogonal by Löwdin's method, and our own script averages over energy, so counts and shares are approximate.", "A shell's centre is the mean energy of the middle 80% of its filled states, over all its element's atoms, and its marks are the means around their 10% and 90% points. Its count includes its share of the bonds, so a formally empty shell has one too.", "In our tests against measurement (in arXiv:1505.05245 and arXiv:2007.11150), r²SCAN put the d states of Zn and Cd 1.6 to 3.2 eV too high.", "Energies are from the Fermi level, and states are counted down to −12 eV, or −17 for Zn 3d. A shell may have gaps between its marks, so its centre is a mean and needn't be a level. Weight in a distant band can pull a mark far out, and the centre too.", "Densities of states are of both spins, and are converged to about 5%, except beside narrow peaks and in dips. Those at the Fermi level are averaged over about 0.1 eV, so beside a steep edge they take in its tail.", "The empty d shell of Ca is projected on for the shares, and not for the counts.", "The d shell of Ca is wide enough to take in part of the neighbours' states, so its weight at the Fermi level can be too high."], "caution": "Some of these results are doubtful; see the notes after them.", "values": {"filled_shells": {"Ag 4d": {"electrons_per_atom": 9.9, "centre_eV": -4.94, "lower_mark_eV": -6.0, "upper_mark_eV": -3.7}, "Zn 3d": {"electrons_per_atom": 10.0, "centre_eV": -7.46, "lower_mark_eV": -7.5, "upper_mark_eV": -7.0}}, "states_at_the_fermi_level_per_eV_per_atom": 0.39, "mean_states_per_eV_per_atom_in_ranges_from_the_fermi_level": {"−1.5 to 0 eV": 0.29, "−0.3 to 0 eV": 0.4, "0 to 0.3 eV": 0.39, "0 to 1.5 eV": 0.43}, "shares_at_the_fermi_level_percent": {"Ca 3d": 24, "Ag 4d": 7, "the rest": 69}, "states_at_the_fermi_level_per_eV_per_atom_of_its_element": {"Ca 3d": 0.47, "Ag 4d": 0.039, "Zn 3d": 0.006}}, "structure": {"cell": {"a": 4.061, "c": 12.898}, "sites": [["Ca", "2g", 0, 0.5, 0.2541], ["Ag", "1a", 0, 0, 0], ["Ag", "1b", 0.5, 0.5, 0], ["Ag", "1c", 0.5, 0.5, 0.5], ["Ag", "2g", 0, 0.5, 0.6417], ["Ag", "2g", 0, 0.5, 0.851], ["Zn", "1d", 0, 0, 0.5]], "relaxed_in": "r²SCAN", "starting_structure": "a calculated one from the Alexandria database"}, "ground_state": {"method": "r²SCAN", "program": "our DFT code", "energy_above_hull_meV_per_atom": 93, "magnetic_order": "none"}, "notes_on_the_results": {"notes": ["Within 1.5 eV of the Fermi level the density of states, per eV and atom and averaged over about 0.1 eV, is highest (0.47) at +1.00 eV. Within 1.5 eV of the Fermi level it is lowest (0.20) at −0.70 eV.", "The rest of the states lies in shells that aren't named, such as most elements' outer s, or in no orbital, as between the atoms. At the Fermi level it is so large that the named shells are a poor description. Most metals' empty p shells aren't projected on, so their neighbours' counts and shares take in part of that weight."]}, "run_times": {"this_property": ["Our DFT code, r²SCAN single point with density of states, 2 runs (10 atoms, 243 k-points, 1,280-point k-mesh for the density of states): 16 to 35 s each on 16 vCPUs.", "Of these, the runs added for the analysis of the shells (methods run: r²SCAN) used 4.3 vCPU-minutes.", "Of these, the runs added for the analysis of the Fermi level (methods run: r²SCAN) used 9.3 vCPU-minutes.", "A calculation may also rest on runs that weren't added for it."]}}